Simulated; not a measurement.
{"property": "core-level binding energies and their shifts (XPS)", "surface": "bare Ta(110)", "species": "iPrOH (isopropanol), after a reaction on the surface. It is split into C3H7O (bonded to the surface's Ta) and H (bonded to the surface's Ta). Within the adsorbate 1 O–H bond opened.", "structure_from": "r²SCAN+rVV10 in our DFT code relaxed it, after a search with a learned potential. That search was for the whole adsorbate and met this product on the way, so other products may lie lower, and the barrier to it wasn't calculated. In that functional it lies at -3.93 eV from the clean slab and the free adsorbate.", "series": ["Core levels of the products of the adsorption of water and the alcohols, ROH, on bare Ta(110), changing the group R", "Core levels of the products of the adsorption of iPrOH on the close-packed faces of bare metals, changing the metal"], "slab": "The slab was cut from the bulk crystal, with 4 atomic layers. The lowest 2 are held at the bulk's places. Here its cell has 64 Ta, 3 C, O and 8 H in all, on 1.23 nm², which makes 0.81 of the added species per nm².", "definition": "A binding energy is the energy that takes one electron out of that atom's core shell, with the other electrons relaxed and the nuclei held, as in the main line of an X-ray photoelectron spectrum (XPS). It counts from the Fermi level. For a shift from a gas, the clean face's work function is added. A shift is this line less the other, so that a positive one is a higher binding energy. Its initial-state part is the change in the depth of the shell's Kohn–Sham level without a hole, and its final-state part is the rest, which is negative where the hole is better screened. Satellites, multiplets and vibrations are left out.", "method": "Plane-wave PAW DFT in VASP 6.6.1, in r²SCAN, RPBE and PBEsol, all on that one structure, with a cutoff of 450 eV, real-space projectors, Gaussian smearing of 0.15 eV, a shifted 3×3 mesh, and the Coulomb kernel cut off across the vacuum. The PAW files are Ta_pv, C, O and H. Each energy is the difference of two self-consistent total energies, with and without the hole (ΔSCF). The hole is spherical and has no spin, and the rest of the core is frozen. The runs have no spin. The electron goes to the Fermi level. Our own classical correction, for a charge and its mirror image with the calculated dipole, takes out the repulsion of the hole's periodic images. Charges are Bader's, from critic2, and count the hole's own. They're only a rough guide to a shift, since a hole makes its atom's basin swell, and the border between two atoms of one element moves easily. So a species' gain of Bader electrons overstates what the hole draws from the slab, most of all where its atom is bonded to the surface. A bond here is a distance within about 0.4 Å of the sum of two covalent radii.", "scale": "The calculation gives only differences, so each functional is made to match one measured line of each element, which no shift depends on: O 1s at 539.9 eV in H2O gas (as given by Ozaki et al., 2016); C 1s at 290.84 eV in CH4 gas (as given by Wang and Chong, 2025); Ta 4f7/2 at 21.6 eV from the Fermi level in tantalum (as given by the X-Ray Data Booklet).", "known_errors": "Our lab check was on faces of metals, clean and with atoms or small molecules. r²SCAN missed 19 measured shifts of the substrate's own top atoms by 0.07 eV on average, or 20% of their mean size (RPBE by 0.06 eV and PBEsol by 0.06 eV), and by 0.1 at most, and had the right sign in 15 of the 15 of 0.2 eV or more. It missed 34 binding energies by 0.20 eV on average, or 0.05% (RPBE by 0.26 eV and PBEsol by 0.27 eV), and by 0.7 at most. In a change of those from one species or surface to another it missed by 0.29 eV, or 23% of the changes' mean size. That met our own marks. On the molecules by which we chose the PAW files, r²SCAN's shifts differed on average from those of all-electron PySCF, whose whole core relaxes, by 0.03 eV for O (2%; 8 molecules; 0.05 eV in the final-state part alone), 0.05 eV for C (1%; 10 molecules; 0.03 eV in the final-state part alone) and 0.19 eV for Ta (6%; 3 molecules; 0.07 eV in the final-state part alone). In tests on Al, Cu or Ru, a line moved by 0.02 eV on average and 0.07 at most with the holes twice as far apart, at the same coverage (6 holes, in PBEsol); by 0.01 eV on average and 0.02 at most with a finer k-mesh (6 holes, in PBEsol); by 0.04 eV on average and 0.14 at most with a cutoff of 600 eV and exact projectors (6 holes, in r²SCAN). At the top of a tall species the holes' distance moved one by 0.11 eV. No thicker slab of a metal was tested. No shift of a surface species from a free molecule was checked against measurements, and such a one also has the error of the face's vacuum level. The lines are for this coverage, and include the field of the species in the other cells. In three PBEsol tests outside metals, a quarter of the coverage moved a line by 0.14 to 0.37 eV, or 14 to 27% of the species' change to the vacuum level. A line also depends on its structure: bonds 0.02 Å shorter moved one molecule's Hf 4f by 0.22 eV.", "substrate": {"about": "Its own lines are of a hole in a supercell of 64 atoms of the bulk crystal, at the slab's calculated lattice. The scales' crystals have lattices of their own, so even a pure metal's line can differ a little from the one that sets its scale.", "binding_energy_eV": {"Ta 4f7/2": {"r²SCAN": 21.57, "RPBE": 21.57, "PBEsol": 21.57}}, "clean_face's_work_function_eV": {"r²SCAN": 4.89, "RPBE": 4.66, "PBEsol": 4.88}, "work_function_with_the_species_in_r²SCAN_eV": 4.12}, "lines": [{"line": "O 1s", "atom": "O1", "which_is": "O in C3H7O, bonded to C, and to 3 Ta of the surface", "atoms_like_it_with_itself": 1, "bond_lengths_ang": {"C": [1.49], "surface Ta": [2.16, 2.2, 2.23]}, "height_over_the_clean_face's_outermost_heavy_atom_ang": 1.4, "binding_energy_eV": {"r²SCAN": 532.16, "RPBE": 532.18, "PBEsol": 532.34}, "shifts": [{"from": "free iPrOH's O bonded to H and C", "eV": {"r²SCAN": -1.45, "RPBE": -1.62, "PBEsol": -1.34}, "initial-state_part_in_r²SCAN_eV": 2.65, "final-state_part_in_r²SCAN_eV": -4.1}], "in_r²SCAN": {"bader_charge_without_and_with_the_hole_e": [-1.25, -0.8], "species'_gain_of_bader_electrons_with_the_hole": 0.43, "correction_for_the_hole's_images_already_included_eV": -0.01}}, {"line": "C 1s", "atom": "C2", "which_is": "C in C3H7O, bonded to H, O and 2 C", "atoms_like_it_with_itself": 1, "bond_lengths_ang": {"H": [1.1], "O": [1.49], "C": [1.51, 1.51]}, "height_over_the_clean_face's_outermost_heavy_atom_ang": 2.8, "binding_energy_eV": {"r²SCAN": 286.42, "RPBE": 286.37, "PBEsol": 286.39}, "shifts": [{"from": "free iPrOH's C bonded to H, O and 2 C", "eV": {"r²SCAN": -0.94, "RPBE": -1.14, "PBEsol": -1.04}, "initial-state_part_in_r²SCAN_eV": 1.73, "final-state_part_in_r²SCAN_eV": -2.67}], "in_r²SCAN": {"bader_charge_without_and_with_the_hole_e": [0.35, -0.69], "species'_gain_of_bader_electrons_with_the_hole": 0.47, "correction_for_the_hole's_images_already_included_eV": -0.03}}, {"line": "C 1s", "atom": "C3", "which_is": "C in C3H7O, bonded to 3 H and C", "atoms_like_it_with_itself": 2, "bond_lengths_ang": {"H": [1.09, 1.09, 1.1], "C": [1.51]}, "height_over_the_clean_face's_outermost_heavy_atom_ang": 3.4, "binding_energy_eV": {"r²SCAN": 284.85, "RPBE": 284.89, "PBEsol": 284.81}, "shifts": [{"from": "free iPrOH's C bonded to 3 H and C (the mean of 2 such atoms, at 290.64 eV in r²SCAN, which lie from 290.56 to 290.73)", "eV": {"r²SCAN": -0.91, "RPBE": -1.07, "PBEsol": -0.99}, "initial-state_part_in_r²SCAN_eV": 1.35, "final-state_part_in_r²SCAN_eV": -2.26}], "in_r²SCAN": {"bader_charge_without_and_with_the_hole_e": [0.01, -1.15], "species'_gain_of_bader_electrons_with_the_hole": 0.34, "correction_for_the_hole's_images_already_included_eV": -0.07}}, {"line": "Ta 4f7/2", "atom": "Ta4", "which_is": "surface Ta bonded to H and 10 Ta, and to O of the species", "atoms_like_it_with_itself": 1, "bond_lengths_ang": {"H": [2.0], "Ta": "2.80 to 3.30", "species O": [2.2]}, "height_over_the_clean_face's_outermost_heavy_atom_ang": 0.1, "binding_energy_eV": {"r²SCAN": 22.25, "RPBE": 22.22, "PBEsol": 22.21}, "shifts": [{"from": "the substrate's own line", "eV": {"r²SCAN": 0.69, "RPBE": 0.65, "PBEsol": 0.65}, "initial-state_part_in_r²SCAN_eV": 0.76, "final-state_part_in_r²SCAN_eV": -0.07}], "in_r²SCAN": {"bader_charge_without_and_with_the_hole_e": [0.39, -0.3], "correction_for_the_hole's_images_already_included_eV": 0.0}}, {"line": "Ta 4f7/2", "atom": "Ta5", "which_is": "surface Ta bonded to H and 10 Ta", "atoms_like_it_with_itself": 2, "bond_lengths_ang": {"H": [2.01], "Ta": "2.78 to 3.32"}, "height_over_the_clean_face's_outermost_heavy_atom_ang": 0.0, "binding_energy_eV": {"r²SCAN": 22.02, "RPBE": 21.99, "PBEsol": 21.99}, "shifts": [{"from": "the substrate's own line", "eV": {"r²SCAN": 0.45, "RPBE": 0.42, "PBEsol": 0.42}, "initial-state_part_in_r²SCAN_eV": 0.56, "final-state_part_in_r²SCAN_eV": -0.11}], "in_r²SCAN": {"bader_charge_without_and_with_the_hole_e": [0.07, -0.62], "range_of_the_like_atoms'_initial-state_shifts_from_this_one_eV": [0.0, 0.05], "correction_for_the_hole's_images_already_included_eV": 0.0}}, {"line": "Ta 4f7/2", "atom": "Ta6", "which_is": "surface Ta bonded to 10 Ta, and to O of the species", "atoms_like_it_with_itself": 2, "bond_lengths_ang": {"Ta": "2.80 to 3.30", "species O": [2.23]}, "height_over_the_clean_face's_outermost_heavy_atom_ang": 0.0, "binding_energy_eV": {"r²SCAN": 22.05, "RPBE": 22.02, "PBEsol": 22.02}, "shifts": [{"from": "the substrate's own line", "eV": {"r²SCAN": 0.48, "RPBE": 0.45, "PBEsol": 0.46}, "initial-state_part_in_r²SCAN_eV": 0.59, "final-state_part_in_r²SCAN_eV": -0.11}], "in_r²SCAN": {"bader_charge_without_and_with_the_hole_e": [0.17, -0.52], "range_of_the_like_atoms'_initial-state_shifts_from_this_one_eV": [0.0, 0.17], "correction_for_the_hole's_images_already_included_eV": 0.0}}], "agreement_of_the_functionals": {"shifts_whose_sign_they_agree_on": 6, "shifts_whose_sign_they_disagree_on": 0, "their_mean_span": "0.12 eV, or 15% of the shifts' mean size"}, "clean_face's_top_atoms'_binding_energies_in_r²SCAN_eV": ["Ta bonded to 10 Ta, 0.0 Å deep: 21.91", "Ta bonded to 14 Ta, 2.2 Å deep: 21.58"], "structure": {"about": "In Å, with z along the outward normal. The atoms with lines are numbered, and the rest of the species and the slab's nearest atoms follow.", "cell_ang": [[11.41, 0.0, 0.0], [-3.803, 10.757, 0.0], [0.0, 0.0, 22.0]], "atoms": ["O1 0.00 0.00 0.00", "C2 -0.11 -0.18 1.48", "C3 1.28 -0.29 2.06", "Ta4 0.47 1.72 -1.29", "Ta5 3.28 -6.35 -1.32", "Ta6 1.48 -1.00 -1.33", "C -0.92 0.95 2.06", "H -0.40 1.90 1.96", "H -1.90 1.03 1.58", "H -1.09 0.76 3.12", "H -0.64 -1.13 1.59", "H 1.83 -1.11 1.60", "H 1.83 0.64 1.91", "H 1.21 -0.49 3.13", "H -0.95 2.72 -0.31", "Ta -1.44 -0.96 -1.30", "Ta 2.34 -7.66 -3.59", "Ta -0.50 0.40 -3.57", "Ta 0.46 -2.29 -3.60", "Ta 2.36 0.39 -3.59", "Ta 2.38 -3.65 -1.35", "Ta 4.30 -0.98 -1.35", "Ta 1.39 3.09 -3.60", "Ta 4.24 -4.98 -3.60", "Ta 3.33 1.73 -1.37", "Ta 6.13 -6.34 -1.36", "Ta 0.38 -6.27 -1.36", "Ta -2.50 1.83 -1.35", "Ta 3.31 -2.29 -3.60", "Ta 1.39 -4.97 -3.59", "Ta -0.50 -3.62 -1.38", "Ta 5.21 -3.66 -1.35"]}, "run_times": ["the ground state of a slab in VASP, in PBEsol and then RPBE and then r²SCAN (76 atoms): 2,400 s on 16 vCPUs (AMD EPYC).", "a core hole of a slab in VASP, in PBEsol and then RPBE and then r²SCAN, 6 runs (76 atoms): 1,724 to 3,724 s each on 16 vCPUs (AMD EPYC, Intel Xeon)."]}